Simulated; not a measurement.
{"formula": "AlTi4S8", "space_group": "R-3m", "property": "magnetic ground state among collinear orders", "method": {"name": "r²SCAN", "program": "dft", "known_error": "On metals with no moment on V to Ni or in an f shell in our tests, it told rightly whether a magnet has a net moment or is an antiferromagnet in 4 of 7, gave moments to 7 of 18 that have no magnetic order, and made weak magnets' moments several times too large. Its competing phases and elements may have used any of our builds. Put on one zero, their energies agreed within 0.13 meV per atom in nine of ten, but about one magnetic run in fifty ended in another state."}, "notes": ["The moments are spins alone, and a site's is that within a sphere whose radius is about 0.4 of its atom's shortest bond.", "A label such as Ti1 counts that element's sites, in the structure's order.", "Without a U, r²SCAN can turn an insulating sulfide or selenide with moments into a metal, as r²SCAN did GaV₄S₈ in our tests, though most such metals had no gap in HSE06 either."], "caution": "Some of these results are doubtful; see the notes after them.", "structure": {"cell": {"a": 6.803, "c": 17.869}, "sites": [["Al", "3a", 0, 0, 0], ["Ti", "3b", 0, 0, 0.5], ["Ti", "9d", 0.5, 0, 0.5], ["S", "6c", 0, 0, 0.2452], ["S", "18h", 0.163, 0.837, 0.0838]], "relaxed_in": "r²SCAN", "starting_structure": "a calculated one from the Alexandria database"}, "values": {"magnetic_order": "antiferromagnetic", "kind_of_order_is_decided_in_this_method": true, "net_moment_μB_per_formula_unit": 0.0, "site_moments_μB": {"Ti1": [0.56, -0.56], "Ti2": [0.14, -0.14, 0.0]}, "list_of_orders": [{"order": "the ground state's order (spins opposed in 2/3 of the Ti1–Ti1 pairs at 6.79 Å and 2/3 at 7.15 Å)", "energy_meV_per_magnetic_atom": -11.3}, {"order": "parallel spins (0.1 μB on Ti)", "energy_meV_per_magnetic_atom": 0}]}, "ground_state": {"method": "r²SCAN", "program": "dft", "energy_above_hull_meV_per_atom": 68}, "notes_on_the_results": {"notes": ["By their coarse meshes of k-points, the list's energies can be several meV off.", "The crystal lies 68 meV per atom above another structure of this formula, one built by analogy with a form of GaTi₄S₈, in space group F-43m.", "Spins are opposed in 2/3 of the Ti1–Ti1 pairs at 6.80 Å and in 2/3 at 7.13 Å. The spins form alternating (012) layers, 4.9 Å apart. Only some starts reach its moments, and DFT often gives such a metal moments that the real one lacks, so this one's may not be real.", "This is the lowest state found from six collinear starts. The list's distances and energies, per magnetic atom, are from rougher runs with fewer k-points, on the structure relaxed from parallel spins. With the two compared states relaxed and with the full k-points, this state lies 11.8 meV per magnetic atom below the state without moments. The atoms that count as magnetic here are 1/4 of the Ti."]}}